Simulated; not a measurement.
{"formula": "Ba2Pt2Al", "space_group": "C2/c", "property": "plasma frequency and Fermi velocity", "method": {"name": "r²SCAN", "program": "The DFT code and BoltzTraP2 26.3.1", "known_error": "In our tests on 28 metals, its plasma frequencies missed the measured ones by 13% in the median and were mostly too high, most of all in the magnets Fe and FeSn, at 1.7 and 2.6 times the measured."}, "notes": ["BoltzTraP2 interpolated the bands from 1628 irreducible k-points. The sums over the Fermi surface are at 300 K, without spin–orbit coupling. The plasma frequency is Drude's, unscreened. All electrons are taken to have one mean free path λ, which isn't calculated. Correlations that make electrons heavier are left out."], "structure": {"cell": {"a": 10.402, "b": 6.374, "c": 8.066, "beta": 101.49}, "sites": [["Ba", "8f", 0.1497, 0.1249, 0.1456], ["Pt", "8f", 0.1233, 0.3738, 0.5049], ["Al", "4e", 0, 0.5929, 0.25]], "relaxed_in": "r²SCAN", "starting_structure": "a calculated one from the Alexandria database"}, "values": {"plasma_frequency_eV": 2.1, "rms_fermi_velocity_1e5_m_per_s": 4.31, "resistivity_times_mean_free_path_1e-16_ohm_m2": 51.6, "lowest_plasma_frequency_eV": 1.76, "highest_plasma_frequency_eV": 2.55, "resistivity_times_mean_free_path_along_best_axis_1e-16_ohm_m2": 36.8, "resistivity_times_mean_free_path_along_worst_axis_1e-16_ohm_m2": 64.8}, "ground_state": {"method": "r²SCAN", "program": "dft", "energy_above_hull_meV_per_atom": 51, "magnetic_order": "none"}, "notes_on_the_results": {"notes": ["The plasma frequency is 2.55 eV at 19° from c, 1.92 at 19° from the normal to the bc plane and 1.76 along b, with a root mean square of 2.10. On their own k-mesh, these sums have 0.24 states per eV and atom at the Fermi level.", "The resistivity times λ is 36.8 × 10⁻¹⁶ Ω m² at 14° from c, 64.0 at 14° from the normal to the bc plane and 64.8 along b, with a harmonic mean of 51.6."]}, "run_times": {"this_property": ["r²SCAN single point with band energies, 8 runs (10 atoms, 192 k-points): from 11 s (bands at 85 k-points) to 58 s (bands at 814 k-points) on 16 vCPUs, summing to 4.1 min.", "BoltzTraP2, band interpolation and Boltzmann transport, 4 runs (10 atoms, 6 bands): from 2 s (85 irreducible k-points) to 12 s (1,628 irreducible k-points) on 4 vCPUs (Intel Xeon), summing to 19 s.", "Together these used 66 vCPU-minutes."]}}